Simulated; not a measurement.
{"formula": "CaLaGa3S7", "space_group": "P2_1", "property": "lattice thermal conductivity", "of": {"temperature_K": 600}, "method": {"name": "the phonons' Boltzmann equation with three-phonon, four-phonon and isotope scattering, and wave-like tunnelling between branches, on forces from r²SCAN", "program": "The DFT code, phono3py 4.13 and FourPhonon 1.3, with our own scripts for the force constants", "known_error": "In our tests near 300 K, some in PBEsol, crystals that were too anharmonic for this method or had imaginary modes came out at 0.3 to 4 times the measured value."}, "notes": ["The crystal is taken as perfectly ordered, and any mixing of its elements on one kind of site, as in a solid solution, would usually lower the conductivity, and greatly if their masses differ widely.", "An element's sites are numbered in the order in which the structure lists them.", "Wavevectors q are in the reciprocal axes of the conventional cell.", "The remaining notes are on the crystal's structure and ground state.", "The gap in r²SCAN is typically 20 to 30% too narrow, by our tests."], "caution": "Some of these results are doubtful; see the notes after them.", "structure": {"cell": {"a": 6.238, "b": 9.572, "c": 9.63, "beta": 88.98}, "sites": [["Ca", "2a", 0.0386, 0, 0.4218], ["La", "2a", -0.0022, 0.2984, 0.1021], ["Ga", "2a", 0.4534, 0.4969, 0.8986], ["Ga", "2a", 0.4632, 0.7924, 0.5996], ["Ga", "2a", 0.5077, 0.1473, 0.7578], ["S", "2a", 0.184, 0.292, 0.3908], ["S", "2a", 0.1927, 0.0032, 0.1079], ["S", "2a", 0.276, 0.9823, 0.683], ["S", "2a", 0.2497, 0.5739, 0.0856], ["S", "2a", 0.2729, 0.2959, 0.8565], ["S", "2a", 0.2773, 0.7439, 0.4042], ["S", "2a", 0.2954, 0.623, 0.7284]], "relaxed_in": "r²SCAN", "starting_structure": "a calculated one from the Materials Project"}, "values": {"conductivity_W_per_m_K": null}, "ground_state": {"method": "r²SCAN", "program": "dft", "energy_above_hull_meV_per_atom": 13, "magnetic_order": "none"}, "notes_on_the_results": {"notes": ["The conductivity isn't settled, since at 600 K the calculated widths of its phonons are on average 14.6% of their frequencies, and we trust this perturbation theory only up to 8%. Without four-phonon scattering, whose calculated rates are unsure once they are so high, the mean width would be 9.7%. The fitted force constants give no imaginary phonon.", "The solution itself came to 0.50 W/(m K), as a mean over directions. That and the figures below may be far off, and count as no values. In our tests, crystals that were too anharmonic mostly came out at 0.4 to 0.9 times their measured conductivities, but CuI at 4 times. The force constants were fitted to the forces in 142 randomly displaced supercells, with Born charges found by perturbation theory with r²SCAN.", "By direction, the solution came to 0.48 W/(m K) along a, 0.51 along b and 0.50 along c.", "The heat capacity is 1.68 MJ/(m³ K). In displacements as large as classical thermal motion's, the cubic forces are 26% of the harmonic ones. The strongest bonds set that figure, which says little of a loosely held atom. Over all the modes, most of which carry little heat, the phonons' widths are on average 14.6% of their frequencies, and would be 9.7% without four-phonon scattering. Four-phonon collisions make 37% of the scattering of those that carry the heat.", "Half of the heat is carried by phonons below 34 cm⁻¹, and nine tenths below 224, in a spectrum that reaches 434 and whose widest gap runs from 251 to 293. Half is carried by free paths of over 2.5 nm, in modes that hold 0.32% of the heat capacity. Half is carried by phonons that are faster than 2.2 km/s, and half by those that live longer than 0.96 ps. These medians follow whichever modes still carry the heat, so more scattering can raise them.", "By frequency, in steps of 50 cm⁻¹ from zero, the shares of the heat are 63, 13, 8, 4, 3, 0, 1 and 5%, with 3% above 400. By branch, counted from the lowest at each wavevector, the first 6 carry 11, 44, 6, 4, 2 and 2%, and the other 66 together 32%.", "These are the 8 modes with the largest shares of the heat on this mesh of 225 wavevectors, each with its number of equivalent wavevectors, its frequency, speed and lifetime, and their joint share: branch 2 at q = (0, 1/5, 0), ×2, 20 cm⁻¹, 2.8 km/s, 11 ps, 8.6%; branch 2 at q = (1/9, 1/5, 0), ×4, 26 cm⁻¹, 2.8 km/s, 6.8 ps, 8.1%; branch 2 at q = (0, 0, 1/5), ×2, 19 cm⁻¹, 2.7 km/s, 8.8 ps, 6.2%; branch 2 at q = (1/9, 1/5, −1/5), ×4, 32 cm⁻¹, 2.7 km/s, 4.8 ps, 4.7%; branch 2 at q = (1/9, 0, 0), ×2, 14 cm⁻¹, 2.4 km/s, 10 ps, 4.4%; branch 1 at q = (0, 0, 1/5), ×2, 16 cm⁻¹, 2.2 km/s, 6.0 ps, 2.7%; branch 2 at q = (1/9, 0, 1/5), ×2, 26 cm⁻¹, 2.7 km/s, 4.7 ps, 2.6%; branch 4 at q = (0, 1/5, 1/5), ×4, 49 cm⁻¹, 3.5 km/s, 1.0 ps, 2.1%. The modes nearest Γ also stand for the longer waves that the mesh misses, so their shares, and those of the lowest frequencies, depend on the mesh. The four-phonon rates are sampled at random, so the lifetime and share of a mode that is scattered mostly that way can be far off.", "It would be 28% higher without four-phonon scattering, the same with one isotope of each element, and the same by relaxation times, which treat every collision as resisting the flow. Tunnelling between modes gives 73% of it, or 0.37 W/(m K), which is left out of the shares of the heat above. Our own correction for the longest sound waves, which phono3py's mesh samples poorly, gives 5% of the conductivity. In grains of 100 nm, whose walls scatter every phonon, it is 0.48 W/(m K), or 96% as much. That includes 0.37 W/(m K) of tunnelling, which was calculated again with the walls' scattering added to the modes' widths. Of the heat in those grains, tunnelling aside, half is carried below 38 cm⁻¹ and nine tenths below 233, and the lowest three branches carry 57%. With tunnelling, the conductivity within such a grain is 0.47 W/(m K) along a, 0.49 along b and 0.49 along c. Tunnelling isn't calculated again for the mean values without four-phonon scattering and with one isotope of each element, but is held at 0.37 W/(m K).", "By the fitted force constants, the lowest optical mode at Γ is 48 cm⁻¹, with 47% of its kinetic energy on Ca and 42% on S (25% on S6); and the lowest mode of the waves that double the cell, at q = (0, 0, 1/2), is 31 cm⁻¹, moving the atoms mostly along a, with 39% of its kinetic energy on S (15% on S5), 30% on La and 27% on Ga (14% on Ga1 and 12% on Ga3). Under 40 cm⁻¹ the fit can be off by tens of cm⁻¹, and can hide a weak instability. A mode can be low because its atoms are heavy, so these shares needn't show which atom is held most loosely.", "At 600 K its phonons are strongly damped. Heat then also shifts their frequencies, which is left out, and can change the value by a third or more.", "A separate calculation of its harmonic spectrum, by frozen waves, found no imaginary mode at its own wavevectors."]}, "run_times": {"this_property": ["Drawing of randomly displaced supercells: 3 s on 4 vCPUs (AMD EPYC).", "r²SCAN single point, 146 runs: from 7 s (72 atoms, 4 k-points) to 79 s (120 atoms, 4 k-points) on 16 vCPUs, summing to 75 min.", "r²SCAN DFPT permittivity and Born charges with their ground state (24 atoms, 24 k-points, further k-points of its own for the field's response): 40 s on 16 vCPUs (AMD EPYC).", "phono3py and FourPhonon, phonon Boltzmann transport with three-phonon scattering and randomly sampled four-phonon processes, after a fit of force constants to given forces (24 atoms, 225 three-phonon q-points): 16 min on 16 vCPUs (AMD EPYC).", "Together these used 25 vCPU-hours."]}}